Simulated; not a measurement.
{"formula": "CaMg2BiAs", "space_group": "P3m1", "property": "spin–orbit splittings at the band edges", "method": {"name": "r²SCAN with spin–orbit coupling", "program": "dft", "known_error": "In our tests on 11 semiconductors with no atom heavier than tellurium, r²SCAN's split-off energies were typically 5% under the measured ones (in Carrier and Wei, arXiv:cond-mat/0403409), while its gaps are usually too narrow, and its spin splittings have had only one test against measurement (Sakano et al., arXiv:1205.3005)."}, "notes": ["The bands, and so the gap, were made self-consistent with spin–orbit coupling, with no atom moved.", "The remaining notes are on the crystal's structure and ground state.", "The ground state's two gaps alone don't show whether spin–orbit coupling has inverted the bands.", "Without spin–orbit coupling, the gap in r²SCAN+rVV10 of a compound of Pb, Bi or Po can be far wider than the real one, as it is in PbTe and Bi₂Te₃.", "With spin–orbit coupling a gap in r²SCAN+rVV10 is usually too narrow, unless the bands are inverted, so it needn't be nearer the real one than the gap without."], "values": {"r²SCAN_gap_without_the_coupling_eV": 1.16, "r²SCAN_gap_with_the_coupling_eV": 0.63, "valence_top_at": "Γ", "conduction_bottom_at": "M", "valence_spin_splitting_meV": 0, "valence_spin_splitting_coefficient_α_eV_Å": "under 0.05", "conduction_spin_splitting_meV": 0, "conduction_spin_splitting_coefficient_α_eV_Å": 0.28}, "structure": {"cell": {"a": 4.535, "c": 7.38}, "sites": [["Ca", "1a", 0, 0, 0], ["Mg", "1b", "1/3", "2/3", 0.3395], ["Mg", "1c", "2/3", "1/3", 0.5992], ["Bi", "1b", "1/3", "2/3", 0.7441], ["As", "1c", "2/3", "1/3", 0.2346]], "relaxed_in": "r²SCAN+rVV10", "starting_structure": "a calculated one from the Open Quantum Materials Database"}, "ground_state": {"method": "r²SCAN+rVV10", "program": "dft", "energy_above_hull_meV_per_atom": 38, "magnetic_order": "none"}, "notes_on_the_results": {"notes": ["Without the coupling, the valence edge at Γ has three levels within 239 meV. With it, the second pair of levels there lies 333 meV lower than the first, and the third 1.65 eV lower. The closest fit to one threefold level has a split-off energy of 1.47 eV. That doesn't count as a value, since without the coupling another level lies 1.54 eV lower, and the coupling here may be strong enough to mingle the two.", "Without the coupling, the conduction edge isn't a threefold level that lies clear of the other bands, so it gets no split-off energy.", "Spins at the valence edge: the band's two branches lie within 1 meV of each other. Near Γ they have no splitting that is linear in k, or one with a coefficient under 0.05 eV Å.", "Spins at the conduction edge: the band's two branches lie within 1 meV of each other. Near M they part by 2αk, with a linear coefficient α of 0.28 eV Å along [0 1 0] and next to nothing across it. The spins keep mostly to one axis, roughly along [2 1 0]. Their component along it makes up 100% of their squared length, with each direction of k weighted by its splitting squared. The points that are equivalent to it, or nearly, have other axes, and over them all the share is 50%. Rashba's pattern makes up 46% of the spins' squared length, with the same weights."]}, "run_times": {"this_property": ["r²SCAN single point, 2 runs (5 atoms): 6 s (75 k-points) and 10 s (320 k-points) on 4 vCPUs (AMD EPYC).", "r²SCAN single point with band energies, 2 runs (5 atoms, 75 k-points): 8 s (bands at 25 k-points) and 12 s (bands at 68 k-points) on 4 vCPUs (AMD EPYC).", "r²SCAN+SOC single point with band energies (5 atoms, 75 k-points, with a search for the band edges over many further k-points): 11 s on 16 vCPUs (AMD EPYC).", "Together these used 5.3 vCPU-minutes."]}}